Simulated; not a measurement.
{"material": "amorphous Si₅₂Al₃₀Y₁₈ oxide", "nominal_atomic_percent": {"Al": 10.87, "O": 63.77, "Si": 18.84, "Y": 6.52}, "how_its_cells_were_made": "The learned potential PET-MAD-S 1.6 cooled 6 melts of about 101 atoms (starting temperature 3800 to 4300 K) at 84 to 95 K/ps, with its pressure corrected to DFT's, to 45% of their starting temperature, and then to 300 K in a few ps. VASP, in r²SCAN+rVV10 without spin, then relaxed each glass's atoms and volume at 0 K. Springs kept the hot anions from pairing. So fast a quench leaves more disorder than a real glass has, and the composition may really crystallise or unmix.", "cell": "Number 3 of 6. One cell's values scatter about the glass's.", "atoms_in_the_cell": {"Al": 10, "O": 62, "Si": 19, "Y": 6}, "structure": {"method": "A learned potential's quench, last relaxed in r²SCAN+rVV10 by our DFT code.", "cubic_cell_side_angstrom": 10.695, "positions_angstrom": {"Al": [[0.33, 9.69, 8.49], [1.93, 8.56, 4.45], [5.73, 3.92, 9.29], [2.66, 3.71, 1.64], [0.29, 6.03, 3.53], [1.45, 9.1, 0.13], [10.06, 7.11, 0.86], [10.31, 4.42, 6.12], [2.7, 7.08, 1.81], [9.78, 0.44, 4.67]], "O": [[2.74, 2.32, 7.82], [9.91, 0.43, 6.39], [2.08, 10.0, 3.48], [1.57, 0.05, 0.95], [7.62, 5.25, 1.83], [4.76, 9.13, 8.82], [6.95, 3.17, 10.29], [9.27, 3.51, 3.02], [10.02, 8.24, 7.92], [10.53, 6.09, 6.5], [4.33, 3.26, 1.44], [9.69, 7.05, 4.11], [4.43, 6.94, 2.31], [2.14, 2.79, 10.51], [0.36, 4.45, 4.41], [6.15, 8.55, 0.43], [9.02, 1.51, 9.77], [6.32, 1.72, 5.83], [2.76, 5.41, 0.85], [3.52, 7.47, 7.27], [8.01, 6.35, 7.88], [9.41, 3.67, 0.39], [5.86, 7.26, 5.81], [9.23, 6.9, 10.08], [2.97, 8.82, 1.29], [9.32, 0.97, 1.64], [6.58, 9.76, 6.25], [3.37, 7.17, 9.84], [10.49, 9.61, 10.19], [3.5, 2.9, 5.39], [3.59, 8.18, 4.82], [7.06, 10.6, 1.92], [1.04, 7.5, 0.74], [5.14, 5.28, 10.28], [0.14, 2.98, 6.89], [1.72, 0.95, 6.08], [4.11, 0.28, 1.82], [4.22, 0.47, 6.46], [8.48, 4.37, 6.07], [0.16, 1.73, 4.19], [0.72, 8.47, 5.74], [7.34, 8.35, 3.88], [1.02, 3.06, 2.07], [8.26, 1.12, 4.11], [3.01, 4.66, 8.95], [9.75, 9.63, 3.85], [10.24, 5.63, 1.9], [2.02, 9.08, 9.0], [8.53, 8.05, 6.06], [8.78, 3.95, 8.59], [4.6, 2.61, 9.49], [2.91, 4.44, 3.3], [7.58, 8.72, 9.0], [0.6, 0.74, 8.47], [5.42, 4.27, 4.08], [6.97, 2.41, 2.34], [5.36, 10.45, 4.14], [6.46, 0.13, 9.94], [1.64, 7.11, 3.32], [3.75, 5.57, 5.57], [6.32, 4.36, 7.72], [9.04, 8.24, 1.78]], "Si": [[3.86, 4.27, 4.59], [8.49, 3.01, 9.87], [8.95, 8.34, 3.4], [5.63, 0.28, 5.61], [0.4, 1.38, 6.96], [4.21, 7.11, 5.83], [2.69, 10.29, 2.05], [6.11, 9.27, 9.7], [3.14, 1.66, 6.39], [10.12, 7.63, 6.23], [7.95, 1.12, 2.53], [8.67, 7.53, 8.74], [0.14, 3.08, 3.42], [9.0, 4.51, 1.74], [3.43, 8.26, 8.65], [7.85, 4.77, 7.54], [3.56, 5.62, 10.11], [7.03, 8.38, 5.55], [3.06, 3.02, 9.2]], "Y": [[0.27, 1.64, 0.19], [8.42, 10.11, 0.23], [7.17, 3.09, 4.6], [5.46, 5.09, 1.96], [5.41, 9.04, 2.5], [5.51, 1.59, 0.78]]}}, "density": {"method": "The volume that VASP's r²SCAN+rVV10 gave after the learned potential's quench.", "known_error": "It was 4% from the measured density (root mean square) in 45 oxide glasses and dense films.", "g_per_cm3": 3.16}, "thermal_conductivity": {"method": "Calculated by the harmonic theory of Allen and Feldman, in r²SCAN+rVV10 without spin, by our plane-wave PAW DFT code. That relaxed the cell's atoms again at its volume, to 0.003 eV/Å, and found its force constants by perturbation theory, at 500 eV and Γ. They were interpolated to 4×4×4 wavevectors, with the long-ranged forces of the Born charges. A mode's diffusivity sums its couplings to the others by the heat flux, and we gave that sum's delta function a Gaussian's standard deviation of 1.5 meV, which is four spacings of the lower half of the modes. The modes have Bose–Einstein statistics, and the structure is frozen at every temperature. Anharmonicity, the long free paths of sound waves, any electrons' heat and a film's interfaces are left out.", "known_error": "It usually reads low, and it failed its check on films. For about 55 bulk oxide glasses at room temperature, it gave a median 0.8 of the measured value, and 0.65 to 1.1 for eight in ten. About a quarter of those were measured as diffusivities, which we multiplied by our own heat capacities. For 19 oxide and nitride films the median was 0.8 too, but that range was 0.5 to 1.6, and it predicted the changes between one laboratory's films no better than assuming none. In–Zn and In–Ga–Zn oxides read 0.45 to 0.75, and no oxide of Hf or Zr could be checked. Other temperatures are nearly unchecked, and the cold values can be much lower still, as Si₃N₄'s was at 100 K.", "at_300_k_w_per_m_k": 0.906, "along_x_y_and_z_at_300_k_w_per_m_k": [0.886, 0.923, 0.91], "by_temperature_w_per_m_k": {"100 K": 0.425, "150 K": 0.61, "200 K": 0.741, "250 K": 0.836, "300 K": 0.906, "400 K": 1.0, "500 K": 1.06, "600 K": 1.1}}, "dielectric_response": {"method": "Perturbation theory in r²SCAN+rVV10 by our DFT code, on a shifted 2×2×2 mesh, with the ions' part from the harmonic modes at Γ. One soft mode can dominate that part in a cell.", "known_error": "These weren't themselves checked against measurements. In 356 oxide cells both constants were a median 2% above those of a method in VASP, whose static constant erred by about 25% against measured oxides. That one was 1.6 to 1.8 times too high for five of nine films with much La or Zr, and only 0.4 to 0.6 of the four highest measured constants, those of Nb₂O₅, SrTa₂O₆, LaLuO₃ and a bismuth borate.", "electronic_dielectric_constant": 2.69, "static_dielectric_constant": 7.73, "mean_born_charges_e": {"Al": 2.8, "O": -1.79, "Si": 3.25, "Y": 3.56}}, "run_times": ["r²SCAN+rVV10 relaxation, perturbation theory with a field and Allen–Feldman sums in our DFT code (97 atoms): 353 s on 16 vCPUs (AMD EPYC)."]}